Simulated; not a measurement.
{"formula": "K3NiF6", "space_group": "I4/m", "property": "electric field gradients and quadrupole couplings", "method": {"name": "r²SCAN+U (U = 2.4 eV on Ni)", "program": "our DFT code", "known_error": "In our tests on 74 crystals, none a known magnet or with a U, 83 quadrupole couplings lay typically 10% from the measured ones, but small ones can be far off, and in four salts with nearly degenerate d orbitals Fe's Mössbauer splittings were mostly 1.6 to 3 times too large."}, "notes": ["The gradients are for atoms at rest. Vzz is the tensor's principal value of largest size. A coupling is the size of eQVzz/h, for the isotope's tabulated quadrupole moment Q (Stone, IAEA, INDC(NDS)-0833, 2021). A site's number counts its element's sites in the structure's order.", "The gradient at Ni is less sure than the known error says. In our repeats of gradients over 0.3 × 10²¹ V/m² that passed our other checks, our DFT code's and VASP's sizes differed by over a quarter at 17 of 48 sites of Ni and 12 of 44 of Ir, against 4% of all others.", "The gradients are those of the magnetic state, whose order, uneven filling of the orbitals or slight distortion can give a site a gradient or an asymmetry that the structure's symmetry forbids. Where it makes a site's atoms differ, the largest is given. An NQR line leaves out the hyperfine field of that order, which would split it.", "The remaining notes are on the crystal's structure and ground state.", "In our tests on five chlorides and bromides, the gap in r²SCAN with a U was up to 1.5 eV too narrow. We have tested no fluoride, whose gap may be several eV too narrow.", "r²SCAN+U can choose the wrong magnetic order, or give one to a crystal that really has none."], "caution": "The crystal's structure or ground state is in some doubt; see the notes after the results.", "structure": {"cell": {"a": 5.874, "c": 9.064}, "sites": [["K", "2a", 0, 0, 0], ["K", "4d", 0, 0.5, 0.25], ["Ni", "2b", 0, 0, 0.5], ["F", "4e", 0, 0, 0.2778], ["F", "8h", 0.2201, 0.3695, 0]], "relaxed_in": "r²SCAN+U (U = 2.4 eV on Ni)", "starting_structure": "a calculated one from the Open Quantum Materials Database"}, "values": {"sites": {"K1": {"Vzz_1e21_V_per_m2": -0.81, "asymmetry": 0.03, "Vzz_axis": "along c (towards a neighbouring F)", "isotope": "39K", "quadrupole_coupling_size_MHz": 1.19, "highest_NQR_line_MHz": 0.593}, "K2": {"Vzz_1e21_V_per_m2": -1.51, "asymmetry": 0.01, "Vzz_axis": "along c", "isotope": "39K", "quadrupole_coupling_size_MHz": 2.21, "highest_NQR_line_MHz": 1.1}, "Ni": {"Vzz_1e21_V_per_m2": -13.5, "asymmetry": 0.01, "isotope": "61Ni", "quadrupole_coupling_size_MHz": 52.7, "highest_NQR_line_MHz": 26.4}, "F1": {"Vzz_1e21_V_per_m2": 6.05, "asymmetry": 0.0}, "F2": {"Vzz_1e21_V_per_m2": 15.4, "asymmetry": 0.08}}}, "ground_state": {"method": "r²SCAN+U", "program": "our DFT code", "energy_above_hull_meV_per_atom": 3, "magnetic_order": "antiferromagnetic"}, "notes_on_the_results": {"notes": ["The remaining notes are on the crystal's structure and ground state.", "The electrons with a U may settle in several states, and this is the lowest that a search found in this cell."]}, "run_times": {"this_property": ["Our DFT code, r²SCAN+U single point with electric field gradients (20 atoms, 128 k-points, spin-polarised): 31 s on 16 vCPUs (AMD EPYC)."]}}